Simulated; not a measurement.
{"formula": "Sr3Be2O5", "space_group": "P2_1/c", "property": "lattice thermal conductivity", "of": {"temperature_K": 300}, "method": {"name": "the phonons' Boltzmann equation with three-phonon, four-phonon and isotope scattering, and wave-like tunnelling between branches, on forces from r²SCAN", "program": "The DFT code, phono3py 4.13 and FourPhonon 1.3, with our own scripts for the force constants", "known_error": "In our tests near 300 K, some in PBEsol, crystals that were too anharmonic for this method or had imaginary modes came out at 0.3 to 4 times the measured value."}, "notes": ["The crystal is taken as perfectly ordered, and any mixing of its elements on one kind of site, as in a solid solution, would usually lower the conductivity, and greatly if their masses differ widely.", "An element's sites are numbered in the order in which the structure lists them.", "Wavevectors q are in the reciprocal axes of the conventional cell.", "The remaining notes are on the crystal's structure and ground state.", "The gap in r²SCAN is typically 20 to 30% too narrow, by our tests."], "caution": "Some of these results are doubtful; see the notes after them.", "values": {"conductivity_W_per_m_K": null}, "structure": {"cell": {"a": 3.715, "b": 9.599, "c": 7.902, "beta": 99.15}, "sites": [["Sr", "2a", 0, 0, 0], ["Sr", "4e", 0.4299, 0.1811, 0.6572], ["Be", "4e", 0.131, 0.6066, 0.1447], ["O", "2c", 0, 0, 0.5], ["O", "4e", 0.0087, 0.7396, 0.6217], ["O", "4e", 0.422, 0.5599, 0.2961]], "relaxed_in": "r²SCAN", "starting_structure": "a calculated one from the Open Quantum Materials Database"}, "ground_state": {"method": "r²SCAN", "program": "dft", "energy_above_hull_meV_per_atom": 3, "magnetic_order": "none"}, "notes_on_the_results": {"notes": ["The conductivity isn't settled, since the calculation gives its phonons a mean width of 12.6% of their frequencies, which is too wide for the method, whose limit is 8%. That width may be the method's error, since the crystal has stiff bonds, with phonons up to 1068 cm⁻¹, and where such bonds swing, as in a molecular ion, this method can overstate four-phonon scattering. Without four-phonon scattering, whose calculated rates are unsure once they are so high, the mean width would be 4.8%. The fitted force constants give no imaginary phonon.", "The solution itself came to 0.91 W/(m K), as a mean over directions. That and the figures below may be far off, and count as no values. In our tests, crystals that were too anharmonic mostly came out at 0.4 to 0.9 times their measured conductivities, but CuI at 4 times. The force constants were fitted to the forces in 70 randomly displaced supercells, with Born charges found by perturbation theory with r²SCAN.", "By direction, the solution came to 0.86 W/(m K) along a, 1.03 along b and 0.75 along c, and its principal values are 0.61, 1.03 and 1.07. The lowest lies 33° from c.", "The heat capacity is 2.21 MJ/(m³ K). In displacements as large as classical thermal motion's, the cubic forces are 15% of the harmonic ones. The strongest bonds set that figure, which says little of a loosely held atom. Over all the modes, most of which carry little heat, the phonons' widths are on average 12.6% of their frequencies, and would be 4.8% without four-phonon scattering. Four-phonon collisions make 29% of the scattering of those that carry the heat.", "Half of the heat is carried by phonons below 147 cm⁻¹, and nine tenths below 566, in a spectrum that reaches 1068 and whose widest gap runs from 732 to 939. Half is carried by free paths of over 0.91 nm, in modes that hold 9.4% of the heat capacity. Half is carried by phonons that are faster than 1.8 km/s, and half by those that live longer than 0.61 ps. These medians follow whichever modes still carry the heat, so more scattering can raise them.", "By frequency, in steps of 100 cm⁻¹ from zero, the shares of the heat are 33, 26, 9, 12, 7 and 9%, with 4% above 600. By branch, counted from the lowest at each wavevector, the first 6 carry 6, 2, 5, 6, 6 and 3%, and the other 54 together 73%.", "These are the 8 modes with the largest shares of the heat on this mesh of 325 wavevectors, each with its number of equivalent wavevectors, its frequency, speed and lifetime, and their joint share: branch 4 at q = (0, 1/5, 0), ×2, 46 cm⁻¹, 5.1 km/s, 3.8 ps, 3.0%; branch 1 at q = (0, 1/5, 0), ×2, 18 cm⁻¹, 2.5 km/s, 8.1 ps, 1.6%; branch 6 at q = (2/13, 0, 0), ×2, 81 cm⁻¹, 5.5 km/s, 1.6 ps, 1.1%; branch 1 at q = (1/13, 0, 0), ×2, 20 cm⁻¹, 2.8 km/s, 3.9 ps, 1.0%; branch 3 at q = (1/13, 0, 1/5), ×2, 53 cm⁻¹, 3.9 km/s, 2.2 ps, 1.0%; branch 5 at q = (1/13, 2/5, 0), ×4, 66 cm⁻¹, 3.3 km/s, 1.8 ps, 0.9%; branch 8 at q = (1/13, 0, 1/5), ×2, 84 cm⁻¹, 5.8 km/s, 0.82 ps, 0.8%; branch 8 at q = (1/13, 1/5, 1/5), ×4, 97 cm⁻¹, 5.2 km/s, 0.55 ps, 0.7%. The modes nearest Γ also stand for the longer waves that the mesh misses, so their shares, and those of the lowest frequencies, depend on the mesh. The four-phonon rates are sampled at random, so the lifetime and share of a mode that is scattered mostly that way can be far off.", "It would be 70% higher without four-phonon scattering, the same with one isotope of each element, and the same by relaxation times, which treat every collision as resisting the flow. The rise without four-phonon scattering is more than those collisions' share suggests, partly since it rests on modes with little other scattering, which are sampled coarsely. Tunnelling between modes gives 46% of it, or 0.41 W/(m K), which is left out of the shares of the heat above. Our own correction for the longest sound waves, which phono3py's mesh samples poorly, gives 3% of the conductivity. In grains of 100 nm, whose walls scatter every phonon, it is 0.89 W/(m K), or 98% as much. That includes 0.41 W/(m K) of tunnelling, which was calculated again with the walls' scattering added to the modes' widths. Of the heat in those grains, tunnelling aside, half is carried below 150 cm⁻¹ and nine tenths below 566, and the lowest three branches carry 12%. With tunnelling, the conductivity within such a grain is 0.86 W/(m K) along a, 1.01 along b and 0.75 along c. Tunnelling isn't calculated again for the mean values without four-phonon scattering and with one isotope of each element, but is held at 0.41 W/(m K).", "By the fitted force constants, the lowest optical mode at Γ is 16 cm⁻¹, with 77% of its kinetic energy on O (68% on O1) and 17% on Sr; and the lowest mode of the waves that double the cell, at q = (1/2, 0, 0), is 34 cm⁻¹, with 60% of its kinetic energy on Sr (52% on Sr2) and 38% on O (31% on O1). Under 40 cm⁻¹ the fit can be off by tens of cm⁻¹, and can hide a weak instability. A mode can be low because its atoms are heavy, so these shares needn't show which atom is held most loosely.", "At 300 K its phonons are strongly damped. Heat then also shifts their frequencies, which is left out, and can change the value by a third or more. The widths and the four-phonon share may be too high, and the conductivity too low, since the crystal has stiff bonds, with phonons up to 1068 cm⁻¹, and where such bonds swing, as in a molecular ion, this method can overstate four-phonon scattering.", "In its harmonic spectrum, by frozen waves, a mode at Γ or on the zone's boundary is too soft, beside the calculation's noise, to be sure of its frequency or that it's real."]}, "run_times": {"this_property": ["Drawing of randomly displaced supercells: 2 s on 4 vCPUs (AMD EPYC).", "r²SCAN single point, 62 runs: from 7 s (60 atoms, 2×2×2 k-mesh) to 23 s (100 atoms, 2×2×2 k-mesh) on 16 vCPUs (AMD EPYC), summing to 11 min.", "r²SCAN single point, 12 runs: from 14 s to 20 s (both of those: 80 atoms, 2 k-points) on 4 vCPUs (AMD EPYC), summing to 3.2 min.", "r²SCAN DFPT permittivity and Born charges with their ground state (20 atoms, 36 k-points, further k-points of its own for the field's response): 14 s on 16 vCPUs (AMD EPYC).", "phono3py and FourPhonon, phonon Boltzmann transport with three-phonon scattering and randomly sampled four-phonon processes, after a fit of force constants to given forces (20 atoms, 325 three-phonon q-points): 6.2 min on 16 vCPUs (AMD EPYC).", "Together these used 5.0 vCPU-hours."]}}